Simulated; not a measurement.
{"material": "Ni₄B₃ on AlGaN₂(10-10)", "family": "contacts to nitride semiconductors", "design": {"semiconductor": "AlGaN2", "face": "(10-10)", "contact": "Ni4B3"}, "name": "Ni₄B₃ on AlGaN₂(10-10)", "semiconductor": "AlGaN2", "semiconductor_face": "(10-10)", "contact": "Ni4B3", "contact_structure": "relaxed from COD 1510942", "contact_space_group": "C2/c", "spin": "none, so any magnetic order is left out", "terminating_element": null, "segregated_element": null, "method": "Periodic cells of alternating semiconductor and contact, each with two interfaces and its own orientation of the contact, which takes the strain. The learned potential PET-MAD chose each cell's endings and arrangement. Our DFT code then relaxed all but the semiconductor's middle in r²SCAN (PAW, 480 eV). A barrier joins r²SCAN's Fermi level to the bulk's HSE06 band edges through the electrostatic potential in that middle, with spin–orbit coupling in the valence edge. It is the named face's, and the interface energy is the mean of that face's and the opposite one's. The interface energy is against the bulk semiconductor and the strained contact, whose strain energy is the learned potential's, at the chemical potentials given, which are in the middle of any range that is left free, and against the pure element for any added atoms. That with no reservoir has each cell at the potentials that favour it least, of those that the two crystals allow with the difference between the two mixed elements held as given. A relaxation has settled once its forces are under 0.12 eV/Å and the next step promises under 0.03 eV, or once they are under 0.35 eV/Å and two steps have gained under 0.03 eV.", "check_against_measurements": {"summary": "This method failed its comparison with measurements on such contacts. Against published electron barriers of 13 contacts on GaN and AlN, it was 1.16 eV off (root mean square), though studies of n-type and p-type layers differ by more than that among themselves. Within one study, the difference between two contacts was 1.00 eV off, which is worse than the 0.42 eV of predicting none. AlGaN₂, BN, most compounds and interface energies are unchecked. That comparison came before the search was made to favour stoichiometric faces, and a rerun of most of its cases was still worse than predicting none. The calculated gaps of GaN and AlN are 3.15 and 5.61 eV, against a measured 3.43 (Liu et al., MRS Proceedings) and 6.02 (Physical Review B 82, 075208, 2010). So these values are this method's, and aren't known to be a real contact's.", "properties": {}}, "notes": ["this face is nonpolar, but the ordered crystal's two sides differ, so the barrier is one side's, and is rough, as the potential's slope in the semiconductor's middle is followed in a straight line to the face", "every interface is clean and at 0 K; the search lets the outer 3 to 4 Å of each crystal mix, which for a reactive metal can take up most or all of the contact, as that may be only 11 Å thick", "the search is short and can miss the lowest arrangement, and the barriers have no image lowering or band bending", "the k-mesh is shifted to leave out the zone's centre, so states at a band's very edge aren't sampled; a negative barrier means that the Fermi level lies in the band, and its size is rough", "VASP supplied the band edges' small steps from the k-mesh to the true extrema, and the spin–orbit shift", "the two mixed elements' chemical potentials differ as the energies of formation of AlN and GaN do, or as nearly as the contact allows", "in choosing the cells, any more or less N than a stoichiometric face has was priced at whichever end of the semiconductor's range of chemical potentials favours it least", "AlGaN₂ is an ordered crystal, which stands for the alloy with equal parts"], "electron_barrier_eV": 1.64, "hole_barrier_eV": 2.54, "hse06_band_gap_eV": 4.18, "interface_energy_J_per_m2": 1.67, "interface_energy_with_no_reservoir_J_per_m2": 1.71, "values_are": "means over the cells", "cells_without_a_result": 0, "barrier_standard_error_eV": 0.24, "barrier_standard_error_is": "from these cells' scatter", "chemical_potentials_against_the_elements_eV": {"Al": -2.6, "Ga": -0.65, "N": -0.65, "Ni": -0.24, "B": -0.33}, "cells": [{"contact_face": "(001)", "contact_strains_percent": [5.0, -0.2], "area_angstrom2": 32.1, "formula": "Al16B20Ga18N34Ni28", "electron_barrier_eV": 1.39, "hole_barrier_eV": 2.79, "interface_energy_J_per_m2": 1.54, "rough_electron_barrier_at_the_opposite_face_eV": 1.54, "k_mesh": [6, 4, 1], "largest_force_eV_per_angstrom": 0.111, "relaxation_settled": true, "thickest_mixed_layer_angstrom": 0.0, "contact_atoms": 48, "contact_atoms_over_3.6_angstrom_from_the_semiconductors": 29, "structure_from_the_learned_potential": {"lattice_angstrom": [[0.0, 5.098, 0.0], [-6.291, 0.0, 0.0], [1.055, 0.885, 36.367]], "species": ["Ni", "Ni", "B", "B", "Ni", "Ni", "Ni", "Ni", "Ni", "Ni", "B", "B", "Ga", "N", "Ga", "N", "N", "Al", "N", "Al", "N", "Ga", "N", "Ga", "Al", "N", "Al", "N", "Ga", "N", "Ga", "N", "Al", "N", "Al", "N", "Ga", "N", "Ga", "N", "Al", "N", "Al", "N", "Ga", "N", "Ga", "N", "Al", "N", "Al", "N", "Ga", "N", "Ga", "N", "Al", "N", "Al", "N", "Ga", "N", "Ga", "N", "Al", "Al", "N", "N", "N", "N", "Ga", "Ga", "Al", "Al", "N", "N", "N", "N", "Ga", "Ga", "B", "B", "Ni", "Ni", "Ni", "B", "Ni", "B", "Ni", "Ni", "B", "B", "Ni", "Ni", "B", "B", "Ni", "Ni", "Ni", "Ni", "B", "B", "Ni", "Ni", "B", "B", "Ni", "Ni", "B", "B", "Ni", "Ni", "Ni", "Ni", "B", "B"], "cartesian_positions_angstrom": [[-1.249, 2.366, -13.803], [-4.552, -0.143, -13.606], [-6.242, 3.983, -13.93], [-3.104, 1.575, -13.716], [-1.615, -0.017, -13.406], [-4.946, 2.368, -13.391], [-3.103, 3.564, -12.106], [-6.305, 1.106, -11.676], [-0.04, 3.735, -11.98], [-3.176, 1.041, -11.819], [-4.675, 4.812, -11.474], [-1.645, 4.836, -11.401], [-4.709, 2.655, -10.532], [-4.726, 0.636, -10.383], [-1.605, 2.656, -10.482], [-1.576, 0.668, -10.331], [-4.715, 3.206, -8.677], [-4.72, 5.097, -8.591], [-1.574, 3.214, -8.644], [-1.569, 5.1, -8.561], [-6.284, 0.582, -7.706], [-6.285, 2.542, -7.733], [-3.151, 0.58, -7.708], [-3.15, 2.54, -7.728], [-6.288, 0.008, -5.883], [-6.29, 3.211, -5.921], [-3.147, 0.007, -5.883], [-3.147, 3.21, -5.92], [-1.573, 2.55, -4.994], [-1.573, 0.584, -4.994], [-4.718, 2.55, -4.994], [-4.718, 0.584, -4.994], [-4.718, 0.012, -3.178], [-4.718, 3.217, -3.178], [-1.573, 0.012, -3.178], [-1.573, 3.217, -3.178], [-6.291, 2.55, -2.27], [-6.291, 0.584, -2.27], [-3.145, 2.55, -2.27], [-3.145, 0.584, -2.27], [-3.145, 0.012, -0.454], [-3.145, 3.217, -0.454], [-6.291, 0.012, -0.454], [-6.291, 3.217, -0.454], [-4.718, 2.55, 0.454], [-4.718, 0.584, 0.454], [-1.573, 2.55, 0.454], [-1.573, 0.584, 0.454], [-1.573, 0.012, 2.27], [-1.573, 3.217, 2.27], [-4.718, 0.012, 2.27], [-4.718, 3.217, 2.27], [-3.145, 2.55, 3.178], [-3.145, 0.584, 3.178], [-6.291, 2.55, 3.178], [-6.291, 0.584, 3.178], [-6.291, 0.012, 4.994], [-6.291, 3.217, 4.994], [-3.145, 0.012, 4.994], [-3.145, 3.217, 4.994], [-1.57, 2.554, 5.9], [-1.572, 0.59, 5.89], [-4.719, 2.556, 5.904], [-4.722, 0.59, 5.903], [-1.572, 5.107, 7.677], [-4.728, 5.112, 7.698], [-1.559, 3.216, 7.74], [-4.716, 3.217, 7.749], [-3.138, 0.589, 8.576], [-0.023, 0.59, 8.608], [-3.134, 2.548, 8.635], [-6.282, 2.556, 8.664], [-3.138, 5.096, 10.333], [-0.047, 5.11, 10.383], [-3.106, 3.224, 10.48], [-6.258, 3.238, 10.527], [-4.728, 0.651, 11.106], [-1.626, 0.644, 11.31], [-1.546, 2.667, 11.521], [-4.663, 2.655, 11.518], [-4.646, 0.32, 12.478], [-1.79, 0.219, 12.707], [-3.329, 4.007, 13.434], [-0.156, 1.307, 13.537], [-0.85, 3.844, 13.706], [-2.017, 2.242, 13.898], [-3.908, 1.432, 13.912], [-5.204, 4.772, 13.932], [-2.009, 0.504, 15.017], [-5.211, 3.092, 15.051], [-0.776, 2.244, 15.338], [-3.934, 4.808, 15.372], [-2.7, 3.053, 15.642], [-5.821, 0.497, 15.701], [-5.838, 2.252, 16.77], [-2.686, 4.797, 16.765], [-3.946, 1.346, 17.11], [-0.815, 3.876, 17.096], [-4.567, 3.959, 17.314], [-1.426, 1.396, 17.294], [-2.679, 3.058, 17.655], [-5.814, 0.525, 17.672], [-5.866, 2.245, 18.793], [-2.738, 4.768, 18.812], [-4.622, 0.482, 19.094], [-1.48, 3.028, 19.073], [-3.381, 2.211, 19.346], [-0.292, 4.797, 19.318], [-0.268, 3.126, 20.51], [-3.384, 0.559, 20.576], [-4.637, 3.993, 20.658], [-1.495, 1.485, 20.784], [-5.249, 1.418, 21.031], [-2.142, 4.0, 21.116], [-3.369, 2.273, 21.354], [-0.27, 4.867, 21.301]]}, "structure_relaxed_in_r2scan": {"lattice_angstrom": [[0.0, 5.098, 0.0], [-6.291, 0.0, 0.0], [1.069, 0.884, 36.369]], "species": ["Ni", "Ni", "B", "B", "Ni", "Ni", "Ni", "Ni", "Ni", "Ni", "B", "B", "Ga", "N", "Ga", "N", "N", "Al", "N", "Al", "N", "Ga", "N", "Ga", "Al", "N", "Al", "N", "Ga", "N", "Ga", "N", "Al", "N", "Al", "N", "Ga", "N", "Ga", "N", "Al", "N", "Al", "N", "Ga", "N", "Ga", "N", "Al", "N", "Al", "N", "Ga", "N", "Ga", "N", "Al", "N", "Al", "N", "Ga", "N", "Ga", "N", "Al", "Al", "N", "N", "N", "N", "Ga", "Ga", "Al", "Al", "N", "N", "N", "N", "Ga", "Ga", "B", "B", "Ni", "Ni", "Ni", "B", "Ni", "B", "Ni", "Ni", "B", "B", "Ni", "Ni", "B", "B", "Ni", "Ni", "Ni", "Ni", "B", "B", "Ni", "Ni", "B", "B", "Ni", "Ni", "B", "B", "Ni", "Ni", "Ni", "Ni", "B", "B"], "cartesian_positions_angstrom": [[-1.222, 2.369, -13.8], [-4.517, -0.117, -13.634], [-6.243, 4.028, -13.911], [-3.098, 1.593, -13.721], [-1.647, 0.004, -13.412], [-4.938, 2.411, -13.4], [-3.118, 3.605, -12.103], [-6.301, 1.121, -11.706], [-0.037, 3.781, -11.966], [-3.19, 1.096, -11.84], [-4.668, 4.817, -11.461], [-1.658, 4.851, -11.38], [-4.711, 2.648, -10.55], [-4.718, 0.637, -10.374], [-1.605, 2.658, -10.508], [-1.566, 0.676, -10.321], [-4.716, 3.207, -8.674], [-4.718, 5.1, -8.595], [-1.578, 3.216, -8.639], [-1.568, 5.103, -8.564], [-6.283, 0.584, -7.695], [-6.288, 2.543, -7.746], [-3.15, 0.583, -7.698], [-3.15, 2.542, -7.738], [-6.288, 0.006, -5.889], [-6.289, 3.208, -5.918], [-3.148, 0.006, -5.889], [-3.148, 3.208, -5.914], [-1.573, 2.55, -4.994], [-1.573, 0.584, -4.994], [-4.718, 2.55, -4.994], [-4.718, 0.584, -4.994], [-4.718, 0.012, -3.178], [-4.718, 3.217, -3.178], [-1.573, 0.012, -3.178], [-1.573, 3.217, -3.178], [-6.291, 2.55, -2.27], [-6.291, 0.584, -2.27], [-3.145, 2.55, -2.27], [-3.145, 0.584, -2.27], [-3.145, 0.012, -0.454], [-3.145, 3.217, -0.454], [-6.291, 0.012, -0.454], [-6.291, 3.217, -0.454], [-4.718, 2.55, 0.454], [-4.718, 0.584, 0.454], [-1.573, 2.55, 0.454], [-1.573, 0.584, 0.454], [-1.573, 0.012, 2.27], [-1.573, 3.217, 2.27], [-4.718, 0.012, 2.27], [-4.718, 3.217, 2.27], [-3.145, 2.55, 3.178], [-3.145, 0.584, 3.178], [-6.291, 2.55, 3.178], [-6.291, 0.584, 3.178], [-6.291, 0.012, 4.994], [-6.291, 3.217, 4.994], [-3.145, 0.012, 4.994], [-3.145, 3.217, 4.994], [-1.568, 2.554, 5.908], [-1.572, 0.591, 5.887], [-4.72, 2.554, 5.911], [-4.722, 0.59, 5.9], [-1.574, 5.11, 7.683], [-4.73, 5.112, 7.704], [-1.553, 3.217, 7.737], [-4.715, 3.217, 7.742], [-3.141, 0.593, 8.57], [-0.025, 0.596, 8.609], [-3.132, 2.551, 8.643], [-6.277, 2.562, 8.683], [-3.145, 5.1, 10.34], [-0.059, 5.12, 10.398], [-3.093, 3.228, 10.457], [-6.242, 3.244, 10.531], [-4.733, 0.66, 11.111], [-1.643, 0.641, 11.305], [-1.534, 2.669, 11.537], [-4.635, 2.673, 11.56], [-4.682, 0.281, 12.477], [-1.8, 0.237, 12.73], [-3.37, 3.952, 13.41], [-0.172, 1.236, 13.542], [-0.872, 3.809, 13.68], [-2.032, 2.21, 13.867], [-3.905, 1.392, 13.874], [-5.225, 4.715, 13.914], [-2.03, 0.459, 15.006], [-5.23, 3.026, 15.015], [-0.794, 2.196, 15.313], [-3.943, 4.737, 15.344], [-2.681, 3.02, 15.632], [-5.793, 0.474, 15.692], [-5.855, 2.259, 16.763], [-2.701, 4.794, 16.754], [-3.972, 1.362, 17.15], [-0.832, 3.897, 17.145], [-4.572, 3.944, 17.276], [-1.431, 1.391, 17.263], [-2.691, 3.07, 17.642], [-5.83, 0.524, 17.662], [-5.904, 2.275, 18.793], [-2.767, 4.812, 18.806], [-4.622, 0.566, 19.1], [-1.486, 3.124, 19.09], [-3.38, 2.279, 19.348], [-0.289, 4.862, 19.335], [-0.241, 3.169, 20.519], [-3.362, 0.607, 20.578], [-4.622, 4.034, 20.656], [-1.486, 1.52, 20.772], [-5.234, 1.448, 21.024], [-2.118, 4.028, 21.11], [-3.36, 2.311, 21.357], [-0.251, 4.887, 21.325]]}}, {"contact_face": "(001)", "contact_strains_percent": [4.5, 0.3], "area_angstrom2": 64.1, "formula": "Al36B42Ga40N76Ni56", "electron_barrier_eV": 1.88, "hole_barrier_eV": 2.3, "interface_energy_J_per_m2": 1.8, "rough_electron_barrier_at_the_opposite_face_eV": 1.48, "k_mesh": [4, 4, 1], "largest_force_eV_per_angstrom": 0.071, "relaxation_settled": true, "thickest_mixed_layer_angstrom": 0.0, "contact_atoms": 98, "contact_atoms_over_3.6_angstrom_from_the_semiconductors": 65, "structure_from_the_learned_potential": {"lattice_angstrom": [[6.291, 5.098, 0.0], [-6.291, 5.098, 0.0], [-5.247, -0.546, 39.546]], "species": ["Ni", "Ni", "Ni", "Ni", "B", "B", "B", "B", "Ni", "Ni", "Ni", "Ni", "Ni", "Ni", "B", "B", "B", "Ni", "Ni", "Ni", "Ni", "Ni", "Ni", "B", "B", "B", "B", "Ga", "Ga", "Ga", "N", "N", "N", "Ga", "N", "N", "N", "N", "Al", "Al", "N", "Al", "Al", "N", "Ga", "Ga", "N", "Ga", "Ga", "N", "N", "N", "N", "Al", "N", "N", "Al", "Al", "Al", "N", "N", "N", "N", "Ga", "Ga", "Ga", "Ga", "Al", "N", "Al", "N", "Al", "N", "Al", "N", "Ga", "N", "Ga", "N", "Ga", "N", "Ga", "N", "Al", "N", "Al", "N", "Al", "N", "Al", "N", "Ga", "N", "Ga", "N", "Ga", "N", "Ga", "N", "Al", "N", "Al", "N", "Al", "N", "Al", "N", "Ga", "N", "Ga", "N", "Ga", "N", "Ga", "N", "Al", "N", "Al", "N", "Al", "N", "Al", "N", "Ga", "N", "Ga", "N", "Ga", "N", "Ga", "N", "Al", "N", "Al", "N", "Al", "N", "Al", "N", "Ga", "N", "Ga", "N", "Ga", "N", "Ga", "N", "Al", "Al", "Al", "Al", "N", "N", "N", "N", "N", "N", "N", "N", "Ga", "Ga", "Ga", "Ga", "Al", "Al", "Al", "Al", "N", "N", "N", "N", "N", "N", "Ga", "N", "N", "Ga", "Ga", "Ga", "B", "B", "B", "Ni", "Ni", "Ni", "Ni", "Ni", "B", "B", "B", "B", "Ni", "Ni", "Ni", "Ni", "Ni", "Ni", "Ni", "B", "B", "B", "B", "Ni", "Ni", "Ni", "Ni", "B", "B", "B", "B", "Ni", "Ni", "Ni", "Ni", "Ni", "Ni", "Ni", "Ni", "B", "B", "B", "B", "Ni", "Ni", "Ni", "Ni", "B", "B", "B", "B", "Ni", "Ni", "Ni", "Ni", "B", "B", "B", "B", "Ni", "Ni", "Ni", "Ni", "Ni", "Ni", "Ni", "Ni", "B", "B", "B", "B"], "cartesian_positions_angstrom": [[0.695, 7.61, -17.211], [2.204, 3.7, -17.114], [-2.578, 4.985, -17.054], [-0.96, 1.304, -16.962], [-1.347, 6.718, -17.015], [3.478, 5.513, -16.732], [0.246, 2.924, -16.709], [-4.534, 4.222, -16.638], [-1.441, 9.036, -16.573], [-0.095, 4.984, -16.606], [-4.866, 6.241, -16.401], [-3.092, 2.567, -16.419], [-2.79, 7.161, -15.631], [1.829, 5.883, -15.562], [3.155, 4.122, -15.392], [1.542, 7.958, -15.356], [-1.636, 5.434, -15.318], [-0.408, 7.078, -15.243], [-1.198, 3.443, -15.04], [1.294, 3.535, -14.901], [0.344, 9.446, -14.809], [-3.468, 4.619, -14.797], [4.266, 5.545, -14.643], [-1.592, 8.585, -14.58], [-0.007, 5.104, -14.396], [1.697, 5.548, -13.577], [-4.806, 5.482, -13.469], [-2.86, 2.685, -13.353], [2.956, 2.632, -13.266], [-0.016, 2.542, -13.227], [0.145, 0.571, -13.082], [2.996, 5.84, -13.069], [-3.493, 5.737, -13.051], [-0.178, 7.723, -13.062], [0.33, 5.723, -13.025], [-3.128, 3.214, -11.453], [3.133, 3.222, -11.423], [-0.005, 3.18, -11.386], [3.151, 5.119, -11.324], [-3.166, 5.089, -11.318], [-0.001, 8.318, -11.315], [0.028, 5.058, -11.274], [0.002, 10.206, -11.277], [-1.574, 5.672, -10.474], [1.613, 7.626, -10.465], [-1.584, 2.541, -10.459], [4.715, 5.678, -10.44], [1.574, 2.534, -10.442], [-1.608, 7.634, -10.44], [1.586, 5.668, -10.402], [-4.716, 5.674, -10.39], [-1.577, 3.209, -8.654], [1.582, 8.3, -8.653], [-1.575, 5.101, -8.618], [-1.583, 8.304, -8.645], [1.573, 3.208, -8.639], [4.715, 5.102, -8.606], [1.579, 5.101, -8.592], [-4.716, 5.095, -8.59], [-0.006, 5.676, -7.722], [-3.14, 5.676, -7.715], [-0.005, 0.576, -7.714], [3.151, 5.678, -7.709], [0.003, 7.64, -7.728], [-0.003, 2.543, -7.721], [3.147, 7.641, -7.715], [-3.15, 7.639, -7.709], [-0.002, 5.106, -5.894], [-0.001, 3.211, -5.916], [-3.142, 5.105, -5.89], [-3.145, 3.211, -5.912], [3.148, 5.106, -5.888], [3.145, 3.212, -5.909], [-0.001, 0.006, -5.891], [0.0, 8.306, -5.919], [-1.573, 2.55, -4.994], [4.718, 5.681, -4.994], [1.573, 7.647, -4.994], [1.573, 5.681, -4.994], [1.573, 2.55, -4.994], [-4.718, 5.681, -4.994], [-1.573, 7.647, -4.994], [-1.573, 5.681, -4.994], [1.573, 5.109, -3.178], [1.573, 3.217, -3.178], [-1.573, 5.109, -3.178], [-1.573, 3.217, -3.178], [4.718, 5.109, -3.178], [-1.573, 8.314, -3.178], [-4.718, 5.109, -3.178], [1.573, 8.314, -3.178], [0.0, 2.55, -2.27], [0.0, 0.584, -2.27], [-3.145, 2.55, -2.27], [3.145, 5.681, -2.27], [3.145, 2.55, -2.27], [-3.145, 5.681, -2.27], [0.0, 7.647, -2.27], [0.0, 5.681, -2.27], [3.145, 5.109, -0.454], [3.145, 3.217, -0.454], [0.0, 5.109, -0.454], [0.0, 3.217, -0.454], [0.0, 0.012, -0.454], [0.0, 8.314, -0.454], [-3.145, 5.109, -0.454], [-3.145, 3.217, -0.454], [1.573, 2.55, 0.454], [-4.718, 5.681, 0.454], [-1.573, 2.55, 0.454], [4.718, 5.681, 0.454], [-1.573, 7.647, 0.454], [-1.573, 5.681, 0.454], [1.573, 7.647, 0.454], [1.573, 5.681, 0.454], [4.718, 5.109, 2.27], [-1.573, 8.314, 2.27], [1.573, 5.109, 2.27], [1.573, 3.217, 2.27], [-4.718, 5.109, 2.27], [1.573, 8.314, 2.27], [-1.573, 5.109, 2.27], [-1.573, 3.217, 2.27], [3.145, 2.55, 3.178], [-3.145, 5.681, 3.178], [0.0, 2.55, 3.178], [0.0, 0.584, 3.178], [0.0, 7.647, 3.178], [0.0, 5.681, 3.178], [-3.145, 2.55, 3.178], [3.145, 5.681, 3.178], [0.0, 0.012, 4.994], [0.0, 8.314, 4.994], [3.145, 5.109, 4.994], [3.145, 3.217, 4.994], [-3.145, 5.109, 4.994], [-3.145, 3.217, 4.994], [0.0, 5.109, 4.994], [0.0, 3.217, 4.994], [-1.574, 7.651, 5.908], [-1.575, 5.685, 5.91], [1.577, 2.554, 5.899], [-4.718, 5.689, 5.89], [1.57, 7.648, 5.895], [1.572, 5.686, 5.893], [-1.572, 2.555, 5.904], [4.717, 5.686, 5.904], [-4.716, 5.11, 7.678], [1.575, 5.109, 7.686], [4.714, 5.111, 7.702], [-1.574, 5.112, 7.714], [1.564, 8.315, 7.725], [1.588, 3.216, 7.734], [-1.573, 3.213, 7.746], [-1.572, 8.315, 7.748], [0.015, 0.585, 8.588], [0.012, 5.69, 8.599], [3.132, 5.675, 8.605], [-3.166, 5.697, 8.608], [3.128, 7.636, 8.621], [0.019, 2.549, 8.626], [0.0, 7.642, 8.641], [-3.138, 7.658, 8.664], [0.011, 10.184, 10.356], [-3.217, 5.118, 10.378], [0.093, 5.129, 10.39], [3.1, 5.103, 10.413], [-3.201, 3.253, 10.442], [0.057, 3.252, 10.452], [0.01, 8.312, 10.508], [3.172, 3.213, 10.532], [4.72, 5.762, 11.084], [-1.57, 5.69, 11.135], [-1.577, 2.733, 11.293], [1.593, 5.7, 11.336], [-4.768, 5.727, 11.342], [1.587, 7.632, 11.485], [1.586, 2.666, 11.521], [-1.547, 7.737, 11.521], [4.791, 5.869, 12.479], [-1.61, 5.497, 12.515], [-4.963, 5.368, 12.777], [1.583, 5.134, 13.292], [-0.026, 8.898, 13.423], [-3.202, 6.348, 13.536], [-1.549, 2.488, 13.581], [-3.853, 3.763, 13.675], [-0.304, 0.782, 13.791], [2.751, 3.393, 13.821], [1.214, 7.208, 13.82], [-1.942, 4.549, 13.878], [0.972, 2.492, 13.9], [-0.638, 6.403, 13.943], [4.059, 5.015, 14.029], [2.807, 6.784, 15.008], [-0.316, 4.201, 15.034], [-5.03, 5.426, 15.04], [-1.957, 7.999, 15.062], [0.919, 5.911, 15.216], [-2.303, 3.412, 15.308], [-0.677, 9.719, 15.335], [2.435, 2.121, 15.383], [2.176, 4.289, 15.551], [0.616, 8.026, 15.62], [-2.5, 5.489, 15.666], [-0.887, 1.614, 15.647], [0.573, 4.744, 16.748], [-1.002, 8.517, 16.764], [-2.545, 2.166, 16.724], [-4.138, 5.973, 16.765], [0.97, 2.605, 17.003], [-0.634, 6.403, 17.098], [4.085, 5.107, 17.057], [-3.764, 3.837, 17.037], [-1.291, 3.829, 17.32], [-2.882, 7.654, 17.332], [1.845, 6.384, 17.278], [-6.022, 5.091, 17.312], [-0.945, 1.684, 17.623], [-2.496, 5.512, 17.658], [2.208, 4.272, 17.601], [0.63, 8.053, 17.625], [0.605, 4.784, 18.778], [-0.974, 8.568, 18.793], [-2.548, 2.189, 18.758], [-4.117, 5.99, 18.768], [2.004, 3.085, 18.983], [0.405, 6.886, 19.063], [5.118, 5.61, 19.044], [-2.713, 4.329, 19.046], [0.013, 2.331, 19.266], [-1.565, 6.122, 19.374], [3.128, 4.856, 19.351], [1.579, 8.643, 19.304], [0.081, 5.751, 20.53], [4.774, 4.464, 20.48], [-3.066, 3.183, 20.442], [1.665, 1.975, 20.378], [-1.224, 4.06, 20.765], [-2.794, 7.91, 20.792], [1.916, 6.609, 20.841], [-5.926, 5.344, 20.692], [1.297, 4.081, 21.06], [-0.255, 7.844, 21.062], [4.48, 6.527, 21.001], [-3.382, 5.259, 21.022], [0.032, 2.374, 21.269], [-1.561, 6.179, 21.401], [3.117, 4.905, 21.42], [1.605, 8.671, 21.302]]}, "structure_relaxed_in_r2scan": {"lattice_angstrom": [[6.291, 5.098, 0.0], [-6.291, 5.098, 0.0], [-5.269, -0.552, 39.535]], "species": ["Ni", "Ni", "Ni", "Ni", "B", "B", "B", "B", "Ni", "Ni", "Ni", "Ni", "Ni", "Ni", "B", "B", "B", "Ni", "Ni", "Ni", "Ni", "Ni", "Ni", "B", "B", "B", "B", "Ga", "Ga", "Ga", "N", "N", "N", "Ga", "N", "N", "N", "N", "Al", "Al", "N", "Al", "Al", "N", "Ga", "Ga", "N", "Ga", "Ga", "N", "N", "N", "N", "Al", "N", "N", "Al", "Al", "Al", "N", "N", "N", "N", "Ga", "Ga", "Ga", "Ga", "Al", "N", "Al", "N", "Al", "N", "Al", "N", "Ga", "N", "Ga", "N", "Ga", "N", "Ga", "N", "Al", "N", "Al", "N", "Al", "N", "Al", "N", "Ga", "N", "Ga", "N", "Ga", "N", "Ga", "N", "Al", "N", "Al", "N", "Al", "N", "Al", "N", "Ga", "N", "Ga", "N", "Ga", "N", "Ga", "N", "Al", "N", "Al", "N", "Al", "N", "Al", "N", "Ga", "N", "Ga", "N", "Ga", "N", "Ga", "N", "Al", "N", "Al", "N", "Al", "N", "Al", "N", "Ga", "N", "Ga", "N", "Ga", "N", "Ga", "N", "Al", "Al", "Al", "Al", "N", "N", "N", "N", "N", "N", "N", "N", "Ga", "Ga", "Ga", "Ga", "Al", "Al", "Al", "Al", "N", "N", "N", "N", "N", "N", "Ga", "N", "N", "Ga", "Ga", "Ga", "B", "B", "B", "Ni", "Ni", "Ni", "Ni", "Ni", "B", "B", "B", "B", "Ni", "Ni", "Ni", "Ni", "Ni", "Ni", "Ni", "B", "B", "B", "B", "Ni", "Ni", "Ni", "Ni", "B", "B", "B", "B", "Ni", "Ni", "Ni", "Ni", "Ni", "Ni", "Ni", "Ni", "B", "B", "B", "B", "Ni", "Ni", "Ni", "Ni", "B", "B", "B", "B", "Ni", "Ni", "Ni", "Ni", "B", "B", "B", "B", "Ni", "Ni", "Ni", "Ni", "Ni", "Ni", "Ni", "Ni", "B", "B", "B", "B"], "cartesian_positions_angstrom": [[0.706, 7.586, -17.19], [2.216, 3.739, -17.099], [-2.555, 4.993, -17.051], [-0.951, 1.315, -16.943], [-1.324, 6.748, -17.002], [3.508, 5.517, -16.71], [0.279, 2.928, -16.679], [-4.496, 4.208, -16.641], [-1.423, 9.038, -16.537], [-0.067, 5.002, -16.602], [-4.866, 6.215, -16.412], [-3.08, 2.583, -16.442], [-2.783, 7.147, -15.661], [1.859, 5.896, -15.572], [3.16, 4.102, -15.351], [1.556, 7.965, -15.33], [-1.636, 5.415, -15.298], [-0.401, 7.059, -15.224], [-1.191, 3.437, -15.064], [1.3, 3.57, -14.87], [0.36, 9.414, -14.748], [-3.476, 4.6, -14.788], [4.29, 5.523, -14.61], [-1.612, 8.562, -14.561], [-0.072, 5.127, -14.398], [1.709, 5.487, -13.603], [-4.805, 5.485, -13.485], [-2.886, 2.678, -13.407], [2.935, 2.673, -13.288], [-0.025, 2.566, -13.239], [0.158, 0.599, -13.064], [2.988, 5.843, -13.055], [-3.499, 5.763, -13.053], [-0.107, 7.732, -13.079], [0.344, 5.708, -13.03], [-3.13, 3.229, -11.444], [3.131, 3.237, -11.397], [-0.013, 3.195, -11.365], [3.146, 5.13, -11.325], [-3.169, 5.104, -11.332], [-0.002, 8.329, -11.306], [0.028, 5.069, -11.282], [-0.001, 10.22, -11.282], [-1.574, 5.688, -10.465], [1.616, 7.639, -10.478], [-1.593, 2.556, -10.474], [4.711, 5.692, -10.425], [1.572, 2.546, -10.458], [-1.61, 7.648, -10.457], [1.581, 5.686, -10.388], [-4.718, 5.687, -10.381], [-1.58, 3.214, -8.644], [1.582, 8.306, -8.644], [-1.578, 5.109, -8.629], [-1.582, 8.308, -8.637], [1.571, 3.213, -8.631], [4.713, 5.108, -8.614], [1.577, 5.108, -8.598], [-4.717, 5.104, -8.598], [-0.008, 5.683, -7.715], [-3.14, 5.684, -7.708], [-0.006, 0.583, -7.707], [3.149, 5.684, -7.701], [0.002, 7.645, -7.735], [-0.005, 2.548, -7.728], [3.146, 7.647, -7.72], [-3.151, 7.645, -7.717], [-0.003, 5.107, -5.901], [-0.001, 3.211, -5.908], [-3.143, 5.107, -5.897], [-3.145, 3.212, -5.903], [3.147, 5.106, -5.894], [3.145, 3.212, -5.901], [-0.002, 0.008, -5.897], [0.0, 8.307, -5.911], [-1.573, 2.55, -4.994], [4.718, 5.681, -4.994], [1.573, 7.647, -4.994], [1.573, 5.681, -4.994], [1.573, 2.55, -4.994], [-4.718, 5.681, -4.994], [-1.573, 7.647, -4.994], [-1.573, 5.681, -4.994], [1.573, 5.109, -3.178], [1.573, 3.217, -3.178], [-1.573, 5.109, -3.178], [-1.573, 3.217, -3.178], [4.718, 5.109, -3.178], [-1.573, 8.314, -3.178], [-4.718, 5.109, -3.178], [1.573, 8.314, -3.178], [0.0, 2.55, -2.27], [0.0, 0.584, -2.27], [-3.145, 2.55, -2.27], [3.145, 5.681, -2.27], [3.145, 2.55, -2.27], [-3.145, 5.681, -2.27], [0.0, 7.647, -2.27], [0.0, 5.681, -2.27], [3.145, 5.109, -0.454], [3.145, 3.217, -0.454], [0.0, 5.109, -0.454], [0.0, 3.217, -0.454], [0.0, 0.012, -0.454], [0.0, 8.314, -0.454], [-3.145, 5.109, -0.454], [-3.145, 3.217, -0.454], [1.573, 2.55, 0.454], [-4.718, 5.681, 0.454], [-1.573, 2.55, 0.454], [4.718, 5.681, 0.454], [-1.573, 7.647, 0.454], [-1.573, 5.681, 0.454], [1.573, 7.647, 0.454], [1.573, 5.681, 0.454], [4.718, 5.109, 2.27], [-1.573, 8.314, 2.27], [1.573, 5.109, 2.27], [1.573, 3.217, 2.27], [-4.718, 5.109, 2.27], [1.573, 8.314, 2.27], [-1.573, 5.109, 2.27], [-1.573, 3.217, 2.27], [3.145, 2.55, 3.178], [-3.145, 5.681, 3.178], [0.0, 2.55, 3.178], [0.0, 0.584, 3.178], [0.0, 7.647, 3.178], [0.0, 5.681, 3.178], [-3.145, 2.55, 3.178], [3.145, 5.681, 3.178], [0.0, 0.012, 4.994], [0.0, 8.314, 4.994], [3.145, 5.109, 4.994], [3.145, 3.217, 4.994], [-3.145, 5.109, 4.994], [-3.145, 3.217, 4.994], [0.0, 5.109, 4.994], [0.0, 3.217, 4.994], [-1.574, 7.65, 5.917], [-1.575, 5.686, 5.898], [1.578, 2.555, 5.911], [-4.716, 5.691, 5.88], [1.571, 7.647, 5.904], [1.573, 5.686, 5.884], [-1.572, 2.554, 5.912], [4.718, 5.688, 5.892], [-4.712, 5.112, 7.682], [1.579, 5.112, 7.695], [4.717, 5.112, 7.706], [-1.574, 5.114, 7.718], [1.57, 8.316, 7.715], [1.597, 3.218, 7.731], [-1.57, 3.215, 7.735], [-1.571, 8.315, 7.738], [0.019, 0.594, 8.571], [0.01, 5.696, 8.583], [3.14, 5.679, 8.597], [-3.162, 5.704, 8.6], [3.133, 7.639, 8.636], [0.023, 2.556, 8.634], [0.003, 7.648, 8.652], [-3.13, 7.665, 8.692], [0.023, 10.191, 10.351], [-3.212, 5.125, 10.387], [0.089, 5.138, 10.39], [3.11, 5.106, 10.425], [-3.189, 3.257, 10.435], [0.058, 3.26, 10.436], [0.02, 8.32, 10.478], [3.188, 3.215, 10.548], [4.733, 5.77, 11.082], [-1.566, 5.698, 11.139], [-1.567, 2.726, 11.308], [1.595, 5.711, 11.297], [-4.766, 5.736, 11.318], [1.59, 7.642, 11.506], [1.585, 2.685, 11.541], [-1.51, 7.76, 11.584], [4.84, 5.827, 12.49], [-1.618, 5.443, 12.515], [-4.918, 5.389, 12.771], [1.593, 5.151, 13.292], [-0.013, 8.921, 13.414], [-3.165, 6.358, 13.569], [-1.513, 2.486, 13.574], [-3.843, 3.743, 13.595], [-0.29, 0.788, 13.783], [2.756, 3.399, 13.836], [1.205, 7.215, 13.808], [-1.95, 4.551, 13.884], [1.0, 2.475, 13.862], [-0.635, 6.388, 13.909], [4.055, 4.993, 14.02], [2.818, 6.797, 14.976], [-0.299, 4.198, 15.038], [-5.004, 5.42, 15.028], [-1.941, 7.991, 15.051], [0.936, 5.913, 15.188], [-2.293, 3.418, 15.287], [-0.67, 9.717, 15.32], [2.442, 2.122, 15.378], [2.176, 4.279, 15.564], [0.607, 8.013, 15.614], [-2.496, 5.474, 15.679], [-0.889, 1.591, 15.638], [0.558, 4.743, 16.749], [-1.011, 8.52, 16.76], [-2.557, 2.17, 16.703], [-4.154, 5.969, 16.761], [0.948, 2.606, 17.033], [-0.648, 6.415, 17.133], [4.072, 5.118, 17.073], [-3.789, 3.84, 17.064], [-1.308, 3.833, 17.297], [-2.903, 7.662, 17.306], [1.834, 6.381, 17.234], [-6.039, 5.097, 17.289], [-0.963, 1.705, 17.606], [-2.516, 5.52, 17.655], [2.185, 4.275, 17.603], [0.613, 8.061, 17.616], [0.575, 4.797, 18.78], [-1.01, 8.587, 18.79], [-2.585, 2.197, 18.744], [-4.155, 6.009, 18.758], [1.948, 3.099, 18.986], [0.338, 6.898, 19.064], [5.061, 5.63, 19.04], [-2.786, 4.343, 19.038], [-0.036, 2.339, 19.276], [-1.602, 6.111, 19.378], [3.086, 4.872, 19.348], [1.538, 8.622, 19.309], [0.075, 5.755, 20.538], [4.746, 4.473, 20.474], [-3.069, 3.189, 20.442], [1.646, 1.98, 20.385], [-1.23, 4.086, 20.814], [-2.808, 7.923, 20.797], [1.915, 6.629, 20.88], [-5.963, 5.349, 20.702], [1.291, 4.084, 21.066], [-0.267, 7.838, 21.04], [4.466, 6.554, 20.986], [-3.412, 5.268, 20.98], [0.024, 2.4, 21.277], [-1.584, 6.184, 21.398], [3.122, 4.917, 21.408], [1.59, 8.692, 21.301]]}}], "notes_on_the_results": {"notes": ["the search could add or remove atoms at the chemical potentials given, as if from a reservoir, and the interface energy includes what that gained; had the two crystals been their only source, with pure elements left over or the alloy's proportions shifted, the same cells would give 1.71 J/m², or less if those elements reacted in turn"]}, "run_times": ["structure search with the learned potential PET-MAD, 3 runs (116 to 262 atoms): 621 to 3,663 s each on 16 vCPUs (AMD EPYC).", "r²SCAN relaxation in our DFT code, 2 runs (116 to 250 atoms): 137 to 449 s each on 16 vCPUs (AMD EPYC).", "r²SCAN single point in our DFT code (116 atoms): 594 s on 16 vCPUs (AMD EPYC).", "r²SCAN single point in our DFT code (250 atoms): 309 s on 16 vCPUs (AMD EPYC)."]}